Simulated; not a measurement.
{"formula": "ZrNiRhIr", "space_group": "Pmmm", "property": "Mössbauer parameters", "of": {"nucleus": "193Ir"}, "method": {"name": "r²SCAN", "program": "dft", "known_error": "These runs use the DFT code's usual PAW data, as the ground state did."}, "notes": ["The hyperfine field rests on the calculated magnetic order, leaves out its orbital and dipolar parts, which can be as large, and isn't given as a value. It has hardly been tested at this nucleus, and may be several times off.", "Spin–orbit coupling is left out, which can move the gradients at and beside Ir. In our tests it moved some heavy elements' by next to nothing, and Bi's in Bi₂Se₃ by over half.", "The gradients are those of the magnetic state, whose order, uneven filling of the orbitals or slight distortion can give a site a gradient or an asymmetry that the structure's symmetry forbids."], "caution": "The crystal's structure or ground state is in some doubt; see the notes after the results.", "structure": {"cell": {"a": 3.784, "b": 3.908, "c": 3.951}, "sites": [["Zr", "1a", 0, 0, 0], ["Ni", "1g", 0, 0.5, 0.5], ["Rh", "1f", 0.5, 0.5, 0], ["Ir", "1d", 0.5, 0, 0.5]], "relaxed_in": "r²SCAN", "starting_structure": "a calculated one from the Alexandria database"}, "values": {"sites": {"Ir": {"isomer_shift_mm_per_s": 1.03, "quadrupole_splitting_mm_per_s": -1.91, "Vzz_1e21_V_per_m2": -11.4, "asymmetry": 0.75, "Vzz_axis": "along b", "contact_hyperfine_field_T": null}}}, "ground_state": {"method": "r²SCAN", "program": "dft", "energy_above_hull_meV_per_atom": 16, "magnetic_order": "ferromagnetic", "kind_of_order_is_decided_in_this_method": false}, "notes_on_the_results": {"notes": ["The parameters are for atoms at rest. Velocities are for the γ ray of 73 keV. The splitting has the sign of eQVzz, for the ground level's tabulated quadrupole moment Q of +751 mb (Stone, IAEA, INDC(NDS)-0833, 2021).", "At Ir the calculation gives a contact hyperfine field of −14.0 T, counted as positive along the crystal's net spin moment.", "By Löwdin's projections in the DFT code, Ir's d orbitals hold 8.03 electrons, and dxy + dx²−y² − (dxz + dyz)/2 − dz² is +0.05, with z along the axis of Vzz. These counts move charge from anions to cations, so they compare only between sites with like neighbours, and to about 0.03 electron. A positive imbalance makes Vzz more positive, but uneven p orbitals, which aren't counted, often outweigh it.", "The isomer shift is against Ir metal, from the density at the nucleus by a straight line that is fitted to the measured shifts of 7 sites. So few sites make the known error itself unsure, and five of them are complex ions, which we calculated in salts of our own choice.", "The remaining notes are on the crystal's structure and ground state.", "The magnetic order is undecided, since the lowest states are too close to rank with confidence. DFT often gives a metal weak moments that the real one lacks, so this one's may not be real."]}, "run_times": {"this_property": ["r²SCAN single point with electric field gradients (4 atoms, 16,800 k-points, spin-polarised): 3.6 min on 16 vCPUs (Intel Xeon).", "r²SCAN single point with electric field gradients on a coarser k-mesh as a check (4 atoms, 6,720 k-points, spin-polarised): 53 s on 16 vCPUs (Intel Xeon).", "r²SCAN single point (4 atoms, 3,456 k-points, spin-polarised): 57 s on 16 vCPUs (AMD EPYC).", "Together these used 87 vCPU-minutes."]}}